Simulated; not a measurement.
{"formula": "SrCa3V4O12", "space_group": "Pm", "property": "magnetic ordering temperature, exchange couplings and magnons", "method": {"name": "r²SCAN linear response, with a classical Monte Carlo", "program": "The DFT code and UppASD 6.0.2", "known_error": "On insulators it came within a fifth of the measured ordering temperature for 10 of 16 in our first test, but within a quarter for only 3 of 11 in a second, where it gave 0.5 to 5 times the measured one."}, "notes": ["These values belong to the calculated collinear order, which may well not be the real one, and another order would have others.", "The spins are turned slightly, with all the electrons free to relax, and the energy is mapped on E = −Σ J e·e over pairs of unit vectors, so a positive J favours parallel spins.", "The response is on a k-mesh of 450 points, with 212 empty bands and a smearing of 0.1 eV.", "The response leaves out the U with which the crystal was relaxed.", "The Curie–Weiss temperature is much rougher than an ordering temperature, and can have the wrong sign where couplings compete.", "An element's sites are numbered as they come in the structure.", "The remaining notes are on the crystal's structure and ground state.", "r²SCAN+U can choose the wrong magnetic order, or give one to a crystal that really has none.", "A U can give moments to a compound with one d electron that really has none, as it does the metal SrVO₃, and VO₂, whose ions really pair."], "caution": "Some of these results are doubtful; see the notes after them.", "values": {"neel_temperature_K": null}, "structure": {"cell": {"a": 5.313, "b": 7.741, "c": 5.336, "beta": 90.1}, "sites": [["Sr", "1a", 0.0023, 0, -0.0004], ["Ca", "1a", 0.491, 0, 0.5027], ["Ca", "1b", 0.0506, 0.5, 0.0054], ["Ca", "1b", 0.5456, 0.5, 0.5043], ["V", "2c", 0.0192, 0.2525, 0.5052], ["V", "2c", 0.5206, 0.2531, 0.0031], ["O", "1a", 0.042, 0, 0.463], ["O", "1a", 0.5144, 0, 0.0616], ["O", "1b", 0.518, 0.5, 0.9422], ["O", "1b", 0.9982, 0.5, 0.562], ["O", "2c", 0.2447, 0.2346, 0.7909], ["O", "2c", 0.294, 0.2843, 0.2927], ["O", "2c", 0.738, 0.2193, 0.7022], ["O", "2c", 0.7968, 0.2789, 0.2058]], "relaxed_in": "r²SCAN+U (U = 1 eV on V)", "starting_structure": "a calculated one from the Materials Project"}, "ground_state": {"method": "r²SCAN+U", "program": "dft", "energy_above_hull_meV_per_atom": 20, "magnetic_order": "antiferromagnetic"}, "notes_on_the_results": {"notes": ["Since this calculation closes the gap, none of the figures below is given as a value.", "In this calculation it is a metal, although the ground state has a gap, so what follows are a metal's couplings and may be far from the insulator's. Its spins are V1 0.90 and V2 0.92 μB, with what they induce around them.", "The chief couplings in meV, each with the first atom's number of such neighbours and how their spins lie: V1–V2 +7.8 (3 at 3.76 Å, parallel), +7.5 (1 at 3.78 Å, parallel), −1.3 (4 at 5.37 Å, opposed); V2–V2 −5.6 (1 at 3.82 Å, opposed), −8.3 (1 at 3.92 Å, opposed); V1–V1 −5.4 (1 at 3.83 Å, opposed), −1.9 (1 at 3.91 Å, opposed). They are chosen by strength, number and nearness, and the strongest left out is V1–V1 +7.7 (2 at 7.53 Å, parallel), −0.1 (2 at 7.53 Å, parallel).", "All of one atom's couplings add up to: V1 +44.9, V2 +51.6 meV. In such a sum each counts as positive where it favours this order. The model fades them out between 7 and 14 Å, and each sum is of the faded ones, though the chief couplings are given whole. In the model, parallel spins lie 5.2 meV per spin above this order, with the structure held.", "Cooled in UppASD, the model ends in a spiral or canted state, 5.1 meV per spin below this order. That gain is 17.5% of the cooled state's energy. In that state the V1–V1 pairs at 7.74 Å that are parallel in this order have a mean cosine of −0.90, and the V2–V2 pairs at 7.74 Å that are parallel in this order have a mean cosine of −0.90.", "In a classical Monte Carlo (UppASD) the cooled state orders at 167 K, against 227 K in mean field. That state isn't the collinear order that was calculated. Couplings from small turns may not hold so far from the calculated order, so they suggest only that turning some spins would lower it. Moments this small change their size as they turn, which the model leaves out, so the temperatures may be wrong by a factor of two or more. The Curie–Weiss temperature is +146 K."]}, "run_times": {"this_property": ["r²SCAN single point (20 atoms, 72 k-points, spin-polarised, light settings): 28 s on 16 vCPUs (AMD EPYC).", "r²SCAN single point with exchange couplings (20 atoms, 450 k-points, spin-polarised): 61 min on 32 vCPUs (AMD EPYC).", "UppASD, classical Heisenberg Monte Carlo temperature scan with the model's ground state (4 spins and 404 couplings per cell, supercells of some thousands of spins): 47 s on 16 vCPUs (AMD EPYC).", "Together these used 33 vCPU-hours."]}}